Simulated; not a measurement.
{"material": "amorphous Be₀.₆Ti₀.₄O₁.₄ on GaN", "family": "amorphous insulators on GaN and silicon carbide", "design": {"channel": "GaN", "host": "Be", "guest": "Ti", "share": 0.4, "nitrogen": 0}, "what": "one periodic stack of amorphous Be₀.₆Ti₀.₄O₁.₄ and GaN(0001), with two interfaces", "formula": "Be33Ga120Ti22H18N120O86", "method": "Quenched from the melt with the learned potential PET-MAD, and partly relaxed in r²SCAN with the channel's inner planes held. The barriers use this stack's line-up, HSE06 edges for the channel, and dielectric-dependent PBE0 edges for the vibrating glass. The channel is two mirrored halves, whose backs are capped with hydrogen and face each other across a gap.", "check_against_measurements": {"summary": "Barriers for holes were compared with 18 photoemission values from three groups, mostly of simple oxides on GaN. A change of insulator within one group's values was 0.63 eV off, against 1.03 eV for predicting no change, but among the metal oxides alone it was hardly better than predicting no change. Barriers for electrons failed the same check (1.6 eV off, no better than no change), and oxynitrides, the interface's own dipole and the other properties are unchecked.", "properties": {"barrier for holes": {"bar": "missed, with an error in a change of 0.63 eV, where 0.5 was allowed and predicting no change gives 1.03", "least_change_taken_as_resolved": "0.65 eV"}}, "failed": {"barrier for electrons": "an error in a change of 1.63 eV, against a bar of 0.50 and 1.60 for predicting no change"}}, "known_limit": "Against 12 measured cases on GaN and SiC, ten of this method's conduction edges were within about 0.8 eV, as often high as low. MgO's was about 3 eV too low, and that of an oxide of Al and Ti 1.5 eV too high. So a change in the barrier for electrons between insulators was no better than predicting none.", "caveats": ["By our own rule, a cell is partly crystallised if its cations' strongest Bragg peak is over half a perfect crystal's. Glassy ones have 0.15 to 0.4 of it, and some lie between.", "The hybrid's gaps of these glasses can miss those of real films by about 2 eV either way. Silica's is 9.9 eV against a measured 8.9 (Afanas'ev and Stesmans, 2000), and MgO's barriers on GaN are 2.3 eV for holes and 0.1 for electrons, against a measured 1.2 and 2.8 (Supardan and colleagues, 2019)."], "quench_ps": 15.0, "partly_crystallised": false, "strongest_bragg_peak_of_the_cations": 0.19, "barriers_ev": {"electrons": 1.022, "holes": 1.085}, "r2scan_gap_at_one_k_point_ev": 2.342, "largest_force_left_ev_angstrom": 0.071, "structure_from_learned_potential": {"lattice_angstrom": [[9.567, 5.524, 0.0], [-9.567, 5.524, 0.0], [0.0, 0.0, 44.86]], "sites_fractional": [["Ga", 0.999, 0.4956, 0.6265], ["Ga", 0.1624, 0.8337, 0.6267], ["Ga", 0.9971, 0.0067, 0.6261], ["Ga", 0.1683, 0.3361, 0.6251], ["Ga", 0.3302, 0.6691, 0.6269], ["Ga", 0.3352, 0.1725, 0.6243], ["Ga", 0.501, 0.5017, 0.6253], ["Ga", 0.6674, 0.8402, 0.625], ["Ga", 0.4992, 0.0025, 0.6235], ["Ga", 0.6641, 0.3364, 0.6241], ["Ga", 0.836, 0.6717, 0.6245], ["Ga", 0.829, 0.1676, 0.6249], ["N", 0.1628, 0.6664, 0.6119], ["N", 0.3287, 0.0008, 0.6117], ["N", 0.1657, 0.169, 0.6111], ["N", 0.3351, 0.5053, 0.6117], ["N", 0.4969, 0.8317, 0.6113], ["N", 0.4999, 0.3381, 0.6093], ["N", 0.6678, 0.6707, 0.6113], ["N", 0.8312, 0.0033, 0.6102], ["N", 0.6647, 0.1703, 0.6102], ["N", 0.8367, 0.5034, 0.6121], ["N", 0.0008, 0.8407, 0.6116], ["N", 0.9999, 0.3319, 0.6109], ["Ga", 0.1662, 0.6665, 0.5682], ["Ga", 0.3321, 0.9998, 0.5678], ["Ga", 0.1662, 0.1668, 0.5677], ["Ga", 0.3339, 0.5011, 0.568], ["Ga", 0.4994, 0.8322, 0.5677], ["Ga", 0.5, 0.3341, 0.5668], ["Ga", 0.6667, 0.6671, 0.5677], ["Ga", 0.8333, 0.0004, 0.5673], ["Ga", 0.6667, 0.1672, 0.5671], ["Ga", 0.8343, 0.5005, 0.5679], ["Ga", 0.0007, 0.835, 0.5679], ["Ga", 0.0001, 0.333, 0.5676], ["N", 0.0, 0.5, 0.5533], ["N", 0.1667, 0.8333, 0.5533], ["N", 0.0, 0.0, 0.5533], ["N", 0.1667, 0.3333, 0.5533], ["N", 0.3333, 0.6667, 0.5533], ["N", 0.3333, 0.1667, 0.5533], ["N", 0.5, 0.5, 0.5533], ["N", 0.6667, 0.8333, 0.5533], ["N", 0.5, 0.0, 0.5533], ["N", 0.6667, 0.3333, 0.5533], ["N", 0.8333, 0.6667, 0.5533], ["N", 0.8333, 0.1667, 0.5533], ["Ga", 0.0, 0.5, 0.5097], ["Ga", 0.1667, 0.8333, 0.5097], ["Ga", 0.0, 0.0, 0.5097], ["Ga", 0.1667, 0.3333, 0.5097], ["Ga", 0.3333, 0.6667, 0.5097], ["Ga", 0.3333, 0.1667, 0.5097], ["Ga", 0.5, 0.5, 0.5097], ["Ga", 0.6667, 0.8333, 0.5097], ["Ga", 0.5, 0.0, 0.5097], ["Ga", 0.6667, 0.3333, 0.5097], ["Ga", 0.8333, 0.6667, 0.5097], ["Ga", 0.8333, 0.1667, 0.5097], ["N", 0.1667, 0.6667, 0.4954], ["N", 0.3333, 1.0, 0.4954], ["N", 0.1667, 0.1667, 0.4954], ["N", 0.3333, 0.5, 0.4954], ["N", 0.5, 0.8333, 0.4954], ["N", 0.5, 0.3333, 0.4954], ["N", 0.6667, 0.6667, 0.4954], ["N", 0.8333, 1.0, 0.4954], ["N", 0.6667, 0.1667, 0.4954], ["N", 0.8333, 0.5, 0.4954], ["N", 0.0, 0.8333, 0.4954], ["N", 1.0, 0.3333, 0.4954], ["Ga", 0.1667, 0.6667, 0.4518], ["Ga", 0.3333, 1.0, 0.4518], ["Ga", 0.1667, 0.1667, 0.4518], ["Ga", 0.3333, 0.5, 0.4518], ["Ga", 0.5, 0.8333, 0.4518], ["Ga", 0.5, 0.3333, 0.4518], ["Ga", 0.6667, 0.6667, 0.4518], ["Ga", 0.8333, 1.0, 0.4518], ["Ga", 0.6667, 0.1667, 0.4518], ["Ga", 0.8333, 0.5, 0.4518], ["Ga", 0.0, 0.8333, 0.4518], ["Ga", 1.0, 0.3333, 0.4518], ["N", 0.0, 0.5, 0.4375], ["N", 0.1667, 0.8333, 0.4375], ["N", 0.0, 0.0, 0.4375], ["N", 0.1667, 0.3333, 0.4375], ["N", 0.3333, 0.6667, 0.4375], ["N", 0.3333, 0.1667, 0.4375], ["N", 0.5, 0.5, 0.4375], ["N", 0.6667, 0.8333, 0.4375], ["N", 0.5, 0.0, 0.4375], ["N", 0.6667, 0.3333, 0.4375], ["N", 0.8333, 0.6667, 0.4375], ["N", 0.8333, 0.1667, 0.4375], ["Ga", 0.0, 0.5, 0.3939], ["Ga", 0.1667, 0.8333, 0.3939], ["Ga", 0.0, 0.0, 0.3939], ["Ga", 0.1667, 0.3333, 0.3939], ["Ga", 0.3333, 0.6667, 0.3939], ["Ga", 0.3333, 0.1667, 0.3939], ["Ga", 0.5, 0.5, 0.3939], ["Ga", 0.6667, 0.8333, 0.3939], ["Ga", 0.5, 0.0, 0.3939], ["Ga", 0.6667, 0.3333, 0.3939], ["Ga", 0.8333, 0.6667, 0.3939], ["Ga", 0.8333, 0.1667, 0.3939], ["N", 0.1667, 0.6667, 0.3796], ["N", 0.3333, 1.0, 0.3796], ["N", 0.1667, 0.1667, 0.3796], ["N", 0.3333, 0.5, 0.3796], ["N", 0.5, 0.8333, 0.3796], ["N", 0.5, 0.3333, 0.3796], ["N", 0.6667, 0.6667, 0.3796], ["N", 0.8333, 1.0, 0.3796], ["N", 0.6667, 0.1667, 0.3796], ["N", 0.8333, 0.5, 0.3796], ["N", 0.0, 0.8333, 0.3796], ["N", 1.0, 0.3333, 0.3796], ["H", 0.3333, 1.0, 0.3569], ["H", 0.1667, 0.1667, 0.3569], ["H", 0.3333, 0.5, 0.3569], ["H", 0.5, 0.8333, 0.3569], ["H", 0.6667, 0.6667, 0.3569], ["H", 0.6667, 0.1667, 0.3569], ["H", 0.8333, 0.5, 0.3569], ["H", 0.0, 0.8333, 0.3569], ["H", 1.0, 0.3333, 0.3569], ["Ga", 0.9936, 0.493, 0.0026], ["Ga", 0.1672, 0.8337, 0.9992], ["Ga", 0.9998, 0.9982, 0.9987], ["Ga", 0.1619, 0.3301, 0.9997], ["Ga", 0.3334, 0.6622, 0.9966], ["Ga", 0.3343, 0.1633, 0.0003], ["Ga", 0.4974, 0.4944, 0.0028], ["Ga", 0.663, 0.8282, 0.0041], ["Ga", 0.5047, 0.9995, 0.001], ["Ga", 0.6665, 0.3306, 0.0004], ["Ga", 0.8281, 0.6653, 0.9993], ["Ga", 0.8331, 0.161, 0.0005], ["N", 0.1659, 0.6638, 0.0118], ["N", 0.3355, 0.9969, 0.0142], ["N", 0.1666, 0.1644, 0.0135], ["N", 0.3288, 0.4971, 0.0137], ["N", 0.4937, 0.8268, 0.0147], ["N", 0.498, 0.328, 0.0153], ["N", 0.6651, 0.6633, 0.0161], ["N", 0.8341, 0.9957, 0.0147], ["N", 0.6707, 0.166, 0.0151], ["N", 0.829, 0.5012, 0.0146], ["N", 0.9981, 0.8308, 0.0133], ["N", 0.997, 0.3273, 0.0159], ["Ga", 0.1676, 0.6669, 0.0569], ["Ga", 0.3338, 0.9998, 0.0577], ["Ga", 0.1668, 0.1666, 0.0573], ["Ga", 0.3322, 0.5001, 0.0575], ["Ga", 0.4981, 0.832, 0.0581], ["Ga", 0.4997, 0.3322, 0.0583], ["Ga", 0.6672, 0.666, 0.0588], ["Ga", 0.8345, 0.0003, 0.0582], ["Ga", 0.6677, 0.1669, 0.0581], ["Ga", 0.8321, 0.5004, 0.0579], ["Ga", 0.9995, 0.833, 0.0572], ["Ga", 0.9997, 0.3319, 0.0585], ["N", 0.0, 0.5, 0.0722], ["N", 0.1667, 0.8333, 0.0722], ["N", 0.0, 0.0, 0.0722], ["N", 0.1667, 0.3333, 0.0722], ["N", 0.3333, 0.6667, 0.0722], ["N", 0.3333, 0.1667, 0.0722], ["N", 0.5, 0.5, 0.0722], ["N", 0.6667, 0.8333, 0.0722], ["N", 0.5, 0.0, 0.0722], ["N", 0.6667, 0.3333, 0.0722], ["N", 0.8333, 0.6667, 0.0722], ["N", 0.8333, 0.1667, 0.0722], ["Ga", 0.0, 0.5, 0.1158], ["Ga", 0.1667, 0.8333, 0.1158], ["Ga", 0.0, 0.0, 0.1158], ["Ga", 0.1667, 0.3333, 0.1158], ["Ga", 0.3333, 0.6667, 0.1158], ["Ga", 0.3333, 0.1667, 0.1158], ["Ga", 0.5, 0.5, 0.1158], ["Ga", 0.6667, 0.8333, 0.1158], ["Ga", 0.5, 0.0, 0.1158], ["Ga", 0.6667, 0.3333, 0.1158], ["Ga", 0.8333, 0.6667, 0.1158], ["Ga", 0.8333, 0.1667, 0.1158], ["N", 0.1667, 0.6667, 0.1301], ["N", 0.3333, 1.0, 0.1301], ["N", 0.1667, 0.1667, 0.1301], ["N", 0.3333, 0.5, 0.1301], ["N", 0.5, 0.8333, 0.1301], ["N", 0.5, 0.3333, 0.1301], ["N", 0.6667, 0.6667, 0.1301], ["N", 0.8333, 1.0, 0.1301], ["N", 0.6667, 0.1667, 0.1301], ["N", 0.8333, 0.5, 0.1301], ["N", 0.0, 0.8333, 0.1301], ["N", 1.0, 0.3333, 0.1301], ["Ga", 0.1667, 0.6667, 0.1737], ["Ga", 0.3333, 1.0, 0.1737], ["Ga", 0.1667, 0.1667, 0.1737], ["Ga", 0.3333, 0.5, 0.1737], ["Ga", 0.5, 0.8333, 0.1737], ["Ga", 0.5, 0.3333, 0.1737], ["Ga", 0.6667, 0.6667, 0.1737], ["Ga", 0.8333, 1.0, 0.1737], ["Ga", 0.6667, 0.1667, 0.1737], ["Ga", 0.8333, 0.5, 0.1737], ["Ga", 0.0, 0.8333, 0.1737], ["Ga", 1.0, 0.3333, 0.1737], ["N", 0.0, 0.5, 0.188], ["N", 0.1667, 0.8333, 0.188], ["N", 0.0, 0.0, 0.188], ["N", 0.1667, 0.3333, 0.188], ["N", 0.3333, 0.6667, 0.188], ["N", 0.3333, 0.1667, 0.188], ["N", 0.5, 0.5, 0.188], ["N", 0.6667, 0.8333, 0.188], ["N", 0.5, 0.0, 0.188], ["N", 0.6667, 0.3333, 0.188], ["N", 0.8333, 0.6667, 0.188], ["N", 0.8333, 0.1667, 0.188], ["Ga", 0.0, 0.5, 0.2316], ["Ga", 0.1667, 0.8333, 0.2316], ["Ga", 0.0, 0.0, 0.2316], ["Ga", 0.1667, 0.3333, 0.2316], ["Ga", 0.3333, 0.6667, 0.2316], ["Ga", 0.3333, 0.1667, 0.2316], ["Ga", 0.5, 0.5, 0.2316], ["Ga", 0.6667, 0.8333, 0.2316], ["Ga", 0.5, 0.0, 0.2316], ["Ga", 0.6667, 0.3333, 0.2316], ["Ga", 0.8333, 0.6667, 0.2316], ["Ga", 0.8333, 0.1667, 0.2316], ["N", 0.1667, 0.6667, 0.2459], ["N", 0.3333, 1.0, 0.2459], ["N", 0.1667, 0.1667, 0.2459], ["N", 0.3333, 0.5, 0.2459], ["N", 0.5, 0.8333, 0.2459], ["N", 0.5, 0.3333, 0.2459], ["N", 0.6667, 0.6667, 0.2459], ["N", 0.8333, 1.0, 0.2459], ["N", 0.6667, 0.1667, 0.2459], ["N", 0.8333, 0.5, 0.2459], ["N", 0.0, 0.8333, 0.2459], ["N", 1.0, 0.3333, 0.2459], ["H", 0.3333, 1.0, 0.2686], ["H", 0.1667, 0.1667, 0.2686], ["H", 0.3333, 0.5, 0.2686], ["H", 0.5, 0.8333, 0.2686], ["H", 0.6667, 0.6667, 0.2686], ["H", 0.6667, 0.1667, 0.2686], ["H", 0.8333, 0.5, 0.2686], ["H", 0.0, 0.8333, 0.2686], ["H", 1.0, 0.3333, 0.2686], ["O", 0.0183, 0.0103, 0.9566], ["Be", 0.8839, 0.2957, 0.6858], ["O", 0.9266, 0.4269, 0.9651], ["O", 0.2844, 0.6562, 0.6685], ["Ti", 0.3574, 0.295, 0.8837], ["O", 0.624, 0.7421, 0.8653], ["Be", 0.6425, 0.6657, 0.9508], ["Be", 0.3426, 0.5525, 0.7447], ["Be", 0.6638, 0.9403, 0.8033], ["O", 0.7401, 0.041, 0.7779], ["O", 0.0119, 0.5524, 0.8102], ["O", 0.3887, 0.9411, 0.8654], ["O", 0.9178, 0.5351, 0.753], ["O", 0.3501, 0.2204, 0.6638], ["Be", 0.6831, 0.0769, 0.7509], ["Ti", 0.3336, 0.7108, 0.7908], ["Be", 0.2751, 0.2865, 0.6804], ["O", 0.035, 0.8579, 0.9099], ["O", 0.5208, 0.1072, 0.9045], ["Be", 0.4728, 0.4689, 0.9306], ["O", 0.7999, 0.6752, 0.9574], ["O", 0.382, 0.1696, 0.7645], ["O", 0.2934, 0.1102, 0.9018], ["O", 0.8269, 0.2547, 0.9087], ["Be", 0.0622, 0.3022, 0.7368], ["O", 0.6317, 0.2917, 0.9609], ["Ti", 0.6269, 0.4096, 0.8456], ["Be", 0.9361, 0.4114, 0.8252], ["Be", 0.0476, 0.2121, 0.7792], ["O", 0.5094, 0.3597, 0.9157], ["O", 0.9794, 0.4091, 0.8588], ["Ti", 0.3259, 0.2896, 0.7513], ["Be", 0.4281, 0.9293, 0.827], ["O", 0.8086, 0.2617, 0.816], ["Ti", 0.3948, 0.1752, 0.8046], ["Be", 0.1751, 0.3397, 0.926], ["O", 0.2048, 0.4533, 0.7267], ["O", 0.5276, 0.5244, 0.6668], ["O", 0.9756, 0.2413, 0.7065], ["O", 0.0449, 0.1665, 0.8107], ["O", 0.342, 0.66, 0.9541], ["O", 0.9672, 0.5711, 0.9156], ["O", 0.5032, 0.8528, 0.809], ["Be", 0.2237, 0.7578, 0.6876], ["O", 0.1412, 0.2183, 0.7531], ["Be", 0.83, 0.2103, 0.7831], ["O", 0.6198, 0.4338, 0.7284], ["O", 0.4964, 0.0825, 0.812], ["O", 0.1232, 0.3298, 0.9599], ["Ti", 0.5001, 0.0042, 0.7014], ["Ti", 0.8759, 0.8127, 0.7448], ["Be", 0.0994, 0.7029, 0.8255], ["Be", 0.5491, 0.6146, 0.8441], ["O", 0.295, 0.542, 0.799], ["O", 0.3324, 0.1452, 0.9588], ["Ti", 0.16, 0.994, 0.9359], ["O", 0.7214, 0.3488, 0.865], ["O", 0.7836, 0.644, 0.8913], ["Be", 0.9148, 0.0934, 0.8291], ["O", 0.1017, 0.4306, 0.9136], ["Ti", 0.0708, 0.5431, 0.8878], ["O", 0.5034, 0.1669, 0.7102], ["Be", 0.1937, 0.2081, 0.8231], ["O", 0.9732, 0.2865, 0.7668], ["O", 0.1775, 0.7122, 0.7681], ["O", 0.7728, 0.9572, 0.8268], ["O", 0.694, 0.2229, 0.7654], ["O", 1.0, 0.9078, 0.772], ["O", 0.9857, 0.0365, 0.6664], ["Ti", 0.6612, 0.9562, 0.9403], ["O", 0.8443, 0.128, 0.9579], ["O", 0.9224, 0.1436, 0.8624], ["O", 0.4436, 0.2293, 0.857], ["O", 0.5462, 0.5907, 0.8114], ["O", 0.968, 0.7484, 0.7178], ["Be", 0.0078, 0.6378, 0.7276], ["O", 0.7639, 0.6053, 0.8324], ["O", 0.1278, 0.7991, 0.6676], ["O", 0.0808, 0.7011, 0.8636], ["O", 0.6423, 0.3473, 0.6638], ["Be", 0.6311, 0.6292, 0.8881], ["O", 0.5638, 0.6365, 0.9183], ["O", 0.5209, 0.5185, 0.9633], ["Ti", 0.8682, 0.0541, 0.6916], ["O", 0.688, 0.8483, 0.6667], ["Ti", 0.9243, 0.7459, 0.854], ["O", 0.8064, 0.3424, 0.7086], ["Be", 0.5188, 0.9765, 0.888], ["O", 0.3282, 0.4277, 0.9138], ["Be", 0.6499, 0.2202, 0.8025], ["Be", 0.6106, 0.5656, 0.7449], ["Be", 0.9459, 0.0623, 0.9314], ["Be", 0.4039, 0.4869, 0.7959], ["O", 0.8064, 0.1587, 0.6654], ["Be", 0.2617, 0.7833, 0.8623], ["Be", 0.0325, 0.5899, 0.7775], ["O", 0.5199, 0.4885, 0.8662], ["Ti", 0.7496, 0.38, 0.7402], ["Ti", 0.6739, 0.6864, 0.681], ["O", 0.0714, 0.1819, 0.9126], ["O", 0.2023, 0.2479, 0.8598], ["Ti", 0.4984, 0.2088, 0.9345], ["O", 0.2036, 0.3633, 0.6665], ["O", 0.2666, 0.7796, 0.8252], ["O", 0.4854, 0.9793, 0.663], ["O", 0.6567, 0.0229, 0.7193], ["Be", 0.0635, 0.1892, 0.8782], ["O", 0.2729, 0.6682, 0.8863], ["O", 0.5158, 0.8565, 0.9112], ["Ti", 0.7998, 0.2303, 0.8703], ["O", 0.3812, 0.7041, 0.7499], ["Ti", 0.3925, 0.6612, 0.917], ["O", 0.2118, 0.064, 0.8159], ["O", 0.8715, 0.9501, 0.7231], ["O", 0.3335, 0.3201, 0.8031], ["O", 0.6573, 0.8151, 0.9625], ["O", 0.9159, 0.8966, 0.8614], ["Ti", 0.5172, 0.3149, 0.6917], ["Be", 0.2612, 0.7339, 0.737], ["O", 0.8433, 0.6986, 0.6662], ["O", 0.4386, 0.4929, 0.7576], ["Ti", 0.7601, 0.9283, 0.8691], ["Ti", 0.9012, 0.6871, 0.9224], ["O", 0.0293, 0.7985, 0.8199], ["O", 0.345, 0.3094, 0.7113], ["O", 0.7346, 0.6572, 0.7693], ["O", 0.806, 0.966, 0.9123], ["Ti", 0.1615, 0.4909, 0.6884], ["O", 0.9979, 0.4413, 0.667], ["Ti", 0.9535, 0.3206, 0.9411], ["Be", 0.4027, 0.087, 0.8793], ["Be", 0.6944, 0.6249, 0.8021], ["O", 0.1658, 0.8647, 0.9587], ["Be", 0.9868, 0.7631, 0.6831], ["O", 0.3293, 0.8602, 0.7132], ["O", 0.5539, 0.0039, 0.9617], ["O", 0.6032, 0.3386, 0.808], ["Be", 0.0829, 0.9329, 0.801], ["O", 0.6626, 0.6843, 0.7197], ["O", 0.6629, 0.0367, 0.8697], ["O", 0.129, 0.6324, 0.7116]]}, "structure_after_r2scan": {"lattice_angstrom": [[9.567, 5.524, 0.0], [-9.567, 5.524, 0.0], [0.0, 0.0, 44.86]], "sites_fractional": [["Ga", 0.0001, 0.4952, 0.6265], ["Ga", 0.1636, 0.8333, 0.6267], ["Ga", 0.9987, 0.0071, 0.6259], ["Ga", 0.1699, 0.3363, 0.6252], ["Ga", 0.3312, 0.6691, 0.6266], ["Ga", 0.3365, 0.173, 0.6245], ["Ga", 0.5028, 0.5029, 0.6254], ["Ga", 0.6687, 0.84, 0.6251], ["Ga", 0.5005, 0.0027, 0.6236], ["Ga", 0.6648, 0.3365, 0.6244], ["Ga", 0.8373, 0.6718, 0.6246], ["Ga", 0.8302, 0.1676, 0.6249], ["N", 0.1636, 0.666, 0.6118], ["N", 0.33, 0.001, 0.6119], ["N", 0.1674, 0.1696, 0.6111], ["N", 0.3365, 0.5056, 0.6117], ["N", 0.4984, 0.8321, 0.6113], ["N", 0.501, 0.3388, 0.6095], ["N", 0.6697, 0.6714, 0.6112], ["N", 0.8323, 0.0034, 0.6103], ["N", 0.666, 0.1707, 0.6103], ["N", 0.8376, 0.5034, 0.6122], ["N", 0.0022, 0.8408, 0.6116], ["N", 0.0014, 0.332, 0.6109], ["Ga", 0.1661, 0.6664, 0.5682], ["Ga", 0.3322, 0.9999, 0.568], ["Ga", 0.1665, 0.167, 0.5677], ["Ga", 0.3341, 0.5011, 0.568], ["Ga", 0.4996, 0.8323, 0.5677], ["Ga", 0.5001, 0.3343, 0.567], ["Ga", 0.6669, 0.6672, 0.5678], ["Ga", 0.8334, 0.0004, 0.5674], ["Ga", 0.6669, 0.1674, 0.5672], ["Ga", 0.8344, 0.5005, 0.568], ["Ga", 0.0008, 0.835, 0.568], ["Ga", 0.0003, 0.333, 0.5676], ["N", 0.0, 0.5, 0.5533], ["N", 0.1667, 0.8333, 0.5533], ["N", 0.0, 0.0, 0.5533], ["N", 0.1667, 0.3333, 0.5533], ["N", 0.3333, 0.6667, 0.5533], ["N", 0.3333, 0.1667, 0.5533], ["N", 0.5, 0.5, 0.5533], ["N", 0.6667, 0.8333, 0.5533], ["N", 0.5, 0.0, 0.5533], ["N", 0.6667, 0.3333, 0.5533], ["N", 0.8333, 0.6667, 0.5533], ["N", 0.8333, 0.1667, 0.5533], ["Ga", 0.0, 0.5, 0.5097], ["Ga", 0.1667, 0.8333, 0.5097], ["Ga", 0.0, 0.0, 0.5097], ["Ga", 0.1667, 0.3333, 0.5097], ["Ga", 0.3333, 0.6667, 0.5097], ["Ga", 0.3333, 0.1667, 0.5097], ["Ga", 0.5, 0.5, 0.5097], ["Ga", 0.6667, 0.8333, 0.5097], ["Ga", 0.5, 0.0, 0.5097], ["Ga", 0.6667, 0.3333, 0.5097], ["Ga", 0.8333, 0.6667, 0.5097], ["Ga", 0.8333, 0.1667, 0.5097], ["N", 0.1667, 0.6667, 0.4954], ["N", 0.3333, 1.0, 0.4954], ["N", 0.1667, 0.1667, 0.4954], ["N", 0.3333, 0.5, 0.4954], ["N", 0.5, 0.8333, 0.4954], ["N", 0.5, 0.3333, 0.4954], ["N", 0.6667, 0.6667, 0.4954], ["N", 0.8333, 1.0, 0.4954], ["N", 0.6667, 0.1667, 0.4954], ["N", 0.8333, 0.5, 0.4954], ["N", 0.0, 0.8333, 0.4954], ["N", 1.0, 0.3333, 0.4954], ["Ga", 0.1667, 0.6667, 0.4518], ["Ga", 0.3333, 1.0, 0.4518], ["Ga", 0.1667, 0.1667, 0.4518], ["Ga", 0.3333, 0.5, 0.4518], ["Ga", 0.5, 0.8333, 0.4518], ["Ga", 0.5, 0.3333, 0.4518], ["Ga", 0.6667, 0.6667, 0.4518], ["Ga", 0.8333, 1.0, 0.4518], ["Ga", 0.6667, 0.1667, 0.4518], ["Ga", 0.8333, 0.5, 0.4518], ["Ga", 0.0, 0.8333, 0.4518], ["Ga", 1.0, 0.3333, 0.4518], ["N", 0.0, 0.5, 0.4375], ["N", 0.1667, 0.8333, 0.4375], ["N", 0.0, 0.0, 0.4375], ["N", 0.1667, 0.3333, 0.4375], ["N", 0.3333, 0.6667, 0.4375], ["N", 0.3333, 0.1667, 0.4375], ["N", 0.5, 0.5, 0.4375], ["N", 0.6667, 0.8333, 0.4375], ["N", 0.5, 0.0, 0.4375], ["N", 0.6667, 0.3333, 0.4375], ["N", 0.8333, 0.6667, 0.4375], ["N", 0.8333, 0.1667, 0.4375], ["Ga", 0.0, 0.5, 0.3939], ["Ga", 0.1667, 0.8333, 0.3939], ["Ga", 0.0, 0.0, 0.3939], ["Ga", 0.1667, 0.3333, 0.3939], ["Ga", 0.3333, 0.6667, 0.3939], ["Ga", 0.3333, 0.1667, 0.3939], ["Ga", 0.5, 0.5, 0.3939], ["Ga", 0.6667, 0.8333, 0.3939], ["Ga", 0.5, 0.0, 0.3939], ["Ga", 0.6667, 0.3333, 0.3939], ["Ga", 0.8333, 0.6667, 0.3939], ["Ga", 0.8333, 0.1667, 0.3939], ["N", 0.1667, 0.6667, 0.3796], ["N", 0.3333, 1.0, 0.3796], ["N", 0.1667, 0.1667, 0.3796], ["N", 0.3333, 0.5, 0.3796], ["N", 0.5, 0.8333, 0.3796], ["N", 0.5, 0.3333, 0.3796], ["N", 0.6667, 0.6667, 0.3796], ["N", 0.8333, 1.0, 0.3796], ["N", 0.6667, 0.1667, 0.3796], ["N", 0.8333, 0.5, 0.3796], ["N", 0.0, 0.8333, 0.3796], ["N", 1.0, 0.3333, 0.3796], ["H", 0.3333, 1.0, 0.3569], ["H", 0.1667, 0.1667, 0.3569], ["H", 0.3333, 0.5, 0.3569], ["H", 0.5, 0.8333, 0.3569], ["H", 0.6667, 0.6667, 0.3569], ["H", 0.6667, 0.1667, 0.3569], ["H", 0.8333, 0.5, 0.3569], ["H", 0.0, 0.8333, 0.3569], ["H", 1.0, 0.3333, 0.3569], ["Ga", 0.9945, 0.4935, 0.0023], ["Ga", 0.1677, 0.8339, 0.9988], ["Ga", 0.0011, 0.999, 0.9985], ["Ga", 0.1635, 0.3313, 0.9997], ["Ga", 0.3346, 0.663, 0.9965], ["Ga", 0.335, 0.1634, 0.0001], ["Ga", 0.4987, 0.4954, 0.0025], ["Ga", 0.6643, 0.8289, 0.0038], ["Ga", 0.506, 0.9996, 0.0006], ["Ga", 0.6666, 0.3303, 0.0004], ["Ga", 0.8296, 0.6661, 0.9992], ["Ga", 0.8344, 0.1614, 0.0002], ["N", 0.167, 0.6645, 0.0117], ["N", 0.3364, 0.9968, 0.0139], ["N", 0.1677, 0.165, 0.0134], ["N", 0.3306, 0.4983, 0.0137], ["N", 0.4952, 0.8273, 0.0146], ["N", 0.4987, 0.3284, 0.0151], ["N", 0.6666, 0.6641, 0.016], ["N", 0.8353, 0.9963, 0.0145], ["N", 0.6717, 0.1662, 0.015], ["N", 0.8297, 0.5012, 0.0144], ["N", 0.9994, 0.8317, 0.0132], ["N", 0.9979, 0.328, 0.0157], ["Ga", 0.1678, 0.667, 0.0568], ["Ga", 0.3339, 0.9997, 0.0575], ["Ga", 0.1668, 0.1667, 0.0573], ["Ga", 0.3324, 0.5002, 0.0574], ["Ga", 0.4982, 0.8321, 0.0579], ["Ga", 0.4997, 0.3322, 0.0581], ["Ga", 0.6673, 0.6662, 0.0587], ["Ga", 0.8346, 0.0004, 0.058], ["Ga", 0.6678, 0.1669, 0.058], ["Ga", 0.832, 0.5004, 0.0579], ["Ga", 0.9996, 0.8332, 0.0571], ["Ga", 0.9996, 0.3319, 0.0584], ["N", 0.0, 0.5, 0.0722], ["N", 0.1667, 0.8333, 0.0722], ["N", 0.0, 0.0, 0.0722], ["N", 0.1667, 0.3333, 0.0722], ["N", 0.3333, 0.6667, 0.0722], ["N", 0.3333, 0.1667, 0.0722], ["N", 0.5, 0.5, 0.0722], ["N", 0.6667, 0.8333, 0.0722], ["N", 0.5, 0.0, 0.0722], ["N", 0.6667, 0.3333, 0.0722], ["N", 0.8333, 0.6667, 0.0722], ["N", 0.8333, 0.1667, 0.0722], ["Ga", 0.0, 0.5, 0.1158], ["Ga", 0.1667, 0.8333, 0.1158], ["Ga", 0.0, 0.0, 0.1158], ["Ga", 0.1667, 0.3333, 0.1158], ["Ga", 0.3333, 0.6667, 0.1158], ["Ga", 0.3333, 0.1667, 0.1158], ["Ga", 0.5, 0.5, 0.1158], ["Ga", 0.6667, 0.8333, 0.1158], ["Ga", 0.5, 0.0, 0.1158], ["Ga", 0.6667, 0.3333, 0.1158], ["Ga", 0.8333, 0.6667, 0.1158], ["Ga", 0.8333, 0.1667, 0.1158], ["N", 0.1667, 0.6667, 0.1301], ["N", 0.3333, 1.0, 0.1301], ["N", 0.1667, 0.1667, 0.1301], ["N", 0.3333, 0.5, 0.1301], ["N", 0.5, 0.8333, 0.1301], ["N", 0.5, 0.3333, 0.1301], ["N", 0.6667, 0.6667, 0.1301], ["N", 0.8333, 1.0, 0.1301], ["N", 0.6667, 0.1667, 0.1301], ["N", 0.8333, 0.5, 0.1301], ["N", 0.0, 0.8333, 0.1301], ["N", 1.0, 0.3333, 0.1301], ["Ga", 0.1667, 0.6667, 0.1737], ["Ga", 0.3333, 1.0, 0.1737], ["Ga", 0.1667, 0.1667, 0.1737], ["Ga", 0.3333, 0.5, 0.1737], ["Ga", 0.5, 0.8333, 0.1737], ["Ga", 0.5, 0.3333, 0.1737], ["Ga", 0.6667, 0.6667, 0.1737], ["Ga", 0.8333, 1.0, 0.1737], ["Ga", 0.6667, 0.1667, 0.1737], ["Ga", 0.8333, 0.5, 0.1737], ["Ga", 0.0, 0.8333, 0.1737], ["Ga", 1.0, 0.3333, 0.1737], ["N", 0.0, 0.5, 0.188], ["N", 0.1667, 0.8333, 0.188], ["N", 0.0, 0.0, 0.188], ["N", 0.1667, 0.3333, 0.188], ["N", 0.3333, 0.6667, 0.188], ["N", 0.3333, 0.1667, 0.188], ["N", 0.5, 0.5, 0.188], ["N", 0.6667, 0.8333, 0.188], ["N", 0.5, 0.0, 0.188], ["N", 0.6667, 0.3333, 0.188], ["N", 0.8333, 0.6667, 0.188], ["N", 0.8333, 0.1667, 0.188], ["Ga", 0.0, 0.5, 0.2316], ["Ga", 0.1667, 0.8333, 0.2316], ["Ga", 0.0, 0.0, 0.2316], ["Ga", 0.1667, 0.3333, 0.2316], ["Ga", 0.3333, 0.6667, 0.2316], ["Ga", 0.3333, 0.1667, 0.2316], ["Ga", 0.5, 0.5, 0.2316], ["Ga", 0.6667, 0.8333, 0.2316], ["Ga", 0.5, 0.0, 0.2316], ["Ga", 0.6667, 0.3333, 0.2316], ["Ga", 0.8333, 0.6667, 0.2316], ["Ga", 0.8333, 0.1667, 0.2316], ["N", 0.1667, 0.6667, 0.2459], ["N", 0.3333, 1.0, 0.2459], ["N", 0.1667, 0.1667, 0.2459], ["N", 0.3333, 0.5, 0.2459], ["N", 0.5, 0.8333, 0.2459], ["N", 0.5, 0.3333, 0.2459], ["N", 0.6667, 0.6667, 0.2459], ["N", 0.8333, 1.0, 0.2459], ["N", 0.6667, 0.1667, 0.2459], ["N", 0.8333, 0.5, 0.2459], ["N", 0.0, 0.8333, 0.2459], ["N", 1.0, 0.3333, 0.2459], ["H", 0.3333, 1.0, 0.2686], ["H", 0.1667, 0.1667, 0.2686], ["H", 0.3333, 0.5, 0.2686], ["H", 0.5, 0.8333, 0.2686], ["H", 0.6667, 0.6667, 0.2686], ["H", 0.6667, 0.1667, 0.2686], ["H", 0.8333, 0.5, 0.2686], ["H", 0.0, 0.8333, 0.2686], ["H", 1.0, 0.3333, 0.2686], ["O", 0.0221, 0.0129, 0.9565], ["Be", 0.8886, 0.2965, 0.6861], ["O", 0.9369, 0.437, 0.9641], ["O", 0.2868, 0.6561, 0.6681], ["Ti", 0.3627, 0.2971, 0.8837], ["O", 0.6289, 0.7457, 0.8652], ["Be", 0.6476, 0.6679, 0.9508], ["Be", 0.35, 0.5543, 0.7443], ["Be", 0.6728, 0.9468, 0.8028], ["O", 0.7509, 0.0471, 0.7774], ["O", 0.0194, 0.556, 0.8104], ["O", 0.3953, 0.9448, 0.8651], ["O", 0.9248, 0.5379, 0.7533], ["O", 0.3527, 0.2206, 0.664], ["Be", 0.6911, 0.0822, 0.7508], ["Ti", 0.3421, 0.7149, 0.7906], ["Be", 0.2788, 0.2876, 0.6806], ["O", 0.0397, 0.8643, 0.9087], ["O", 0.5237, 0.1089, 0.9046], ["Be", 0.4777, 0.4728, 0.9304], ["O", 0.8044, 0.6789, 0.9573], ["O", 0.3852, 0.1711, 0.7649], ["O", 0.2962, 0.1123, 0.9013], ["O", 0.8323, 0.2607, 0.9091], ["Be", 0.0684, 0.3053, 0.7368], ["O", 0.6359, 0.2932, 0.9608], ["Ti", 0.6329, 0.4149, 0.8452], ["Be", 0.9424, 0.4151, 0.8254], ["Be", 0.0535, 0.219, 0.7795], ["O", 0.5103, 0.3603, 0.9158], ["O", 0.984, 0.4133, 0.8591], ["Ti", 0.3299, 0.2912, 0.7517], ["Be", 0.4358, 0.9338, 0.8264], ["O", 0.8146, 0.2664, 0.816], ["Ti", 0.3984, 0.1775, 0.805], ["Be", 0.1811, 0.3465, 0.9261], ["O", 0.2122, 0.4551, 0.7264], ["O", 0.5334, 0.528, 0.6667], ["O", 0.9804, 0.2434, 0.7067], ["O", 0.0506, 0.1736, 0.811], ["O", 0.3466, 0.6628, 0.9539], ["O", 0.9768, 0.5807, 0.9151], ["O", 0.5119, 0.8595, 0.808], ["Be", 0.2262, 0.7576, 0.6877], ["O", 0.145, 0.2209, 0.7533], ["Be", 0.8374, 0.2166, 0.783], ["O", 0.6241, 0.4338, 0.7285], ["O", 0.5027, 0.0871, 0.8119], ["O", 0.1292, 0.3339, 0.96], ["Ti", 0.5033, 0.0037, 0.7017], ["Ti", 0.8796, 0.8132, 0.7449], ["Be", 0.1063, 0.7067, 0.8256], ["Be", 0.5532, 0.6172, 0.8443], ["O", 0.3058, 0.5476, 0.7996], ["O", 0.3348, 0.1443, 0.9587], ["Ti", 0.1626, 0.9954, 0.9357], ["O", 0.725, 0.3515, 0.8648], ["O", 0.7915, 0.6509, 0.8911], ["Be", 0.9208, 0.1012, 0.8295], ["O", 0.1082, 0.4365, 0.9138], ["Ti", 0.0788, 0.5495, 0.8875], ["O", 0.5032, 0.1641, 0.7106], ["Be", 0.1991, 0.2127, 0.8234], ["O", 0.9809, 0.2946, 0.7667], ["O", 0.1842, 0.714, 0.7679], ["O", 0.7791, 0.9646, 0.8269], ["O", 0.7, 0.2264, 0.7654], ["O", 0.0038, 0.9105, 0.772], ["O", 0.9889, 0.0369, 0.6662], ["Ti", 0.665, 0.9577, 0.94], ["O", 0.8486, 0.1319, 0.958], ["O", 0.928, 0.1495, 0.8628], ["O", 0.447, 0.2316, 0.857], ["O", 0.5551, 0.5904, 0.8118], ["O", 0.9711, 0.748, 0.7178], ["Be", 0.0136, 0.6402, 0.728], ["O", 0.7737, 0.6085, 0.8326], ["O", 0.1304, 0.7986, 0.6676], ["O", 0.0906, 0.7062, 0.8633], ["O", 0.644, 0.3462, 0.6641], ["Be", 0.6386, 0.6341, 0.8881], ["O", 0.5707, 0.6397, 0.9182], ["O", 0.5261, 0.5202, 0.9632], ["Ti", 0.8731, 0.0558, 0.6914], ["O", 0.6913, 0.8485, 0.6667], ["Ti", 0.9324, 0.7525, 0.8543], ["O", 0.8097, 0.3434, 0.7086], ["Be", 0.5242, 0.9797, 0.8879], ["O", 0.3338, 0.4344, 0.9138], ["Be", 0.6554, 0.2248, 0.8024], ["Be", 0.6165, 0.5655, 0.745], ["Be", 0.9506, 0.0675, 0.9316], ["Be", 0.4126, 0.4899, 0.7959], ["O", 0.8115, 0.1599, 0.6655], ["Be", 0.2702, 0.7866, 0.8617], ["Be", 0.0398, 0.5918, 0.7776], ["O", 0.5268, 0.4927, 0.8665], ["Ti", 0.7566, 0.3842, 0.7404], ["Ti", 0.6787, 0.6884, 0.6816], ["O", 0.0753, 0.1883, 0.9129], ["O", 0.2073, 0.2532, 0.8601], ["Ti", 0.5011, 0.21, 0.9346], ["O", 0.2073, 0.3638, 0.6665], ["O", 0.2742, 0.7838, 0.8246], ["O", 0.491, 0.9816, 0.6631], ["O", 0.6618, 0.0262, 0.7194], ["Be", 0.0688, 0.1965, 0.8785], ["O", 0.2811, 0.672, 0.8855], ["O", 0.522, 0.8588, 0.9108], ["Ti", 0.8046, 0.2353, 0.8707], ["O", 0.3872, 0.7052, 0.7495], ["Ti", 0.3966, 0.6621, 0.9168], ["O", 0.2147, 0.0682, 0.8161], ["O", 0.8746, 0.948, 0.7222], ["O", 0.3392, 0.3232, 0.8033], ["O", 0.6618, 0.817, 0.9623], ["O", 0.9212, 0.9021, 0.8607], ["Ti", 0.5191, 0.3132, 0.6922], ["Be", 0.2665, 0.7346, 0.7369], ["O", 0.8467, 0.6995, 0.6662], ["O", 0.4447, 0.4946, 0.7578], ["Ti", 0.7649, 0.9326, 0.869], ["Ti", 0.9087, 0.694, 0.9225], ["O", 0.0364, 0.8028, 0.8199], ["O", 0.3495, 0.3106, 0.7115], ["O", 0.7415, 0.6548, 0.7693], ["O", 0.8114, 0.9712, 0.9123], ["Ti", 0.1651, 0.4921, 0.6884], ["O", 0.0012, 0.4412, 0.667], ["Ti", 0.9601, 0.3252, 0.941], ["Be", 0.4065, 0.0889, 0.8794], ["Be", 0.7036, 0.626, 0.8023], ["O", 0.1622, 0.8614, 0.9582], ["Be", 0.9898, 0.7632, 0.6832], ["O", 0.3323, 0.8594, 0.713], ["O", 0.5564, 0.0038, 0.9614], ["O", 0.6084, 0.3427, 0.8078], ["Be", 0.0869, 0.9367, 0.8012], ["O", 0.6664, 0.6852, 0.7204], ["O", 0.6682, 0.0413, 0.8696], ["O", 0.1327, 0.6325, 0.7116]]}, "definitions": "The barrier for holes is the channel's valence edge less the insulator's, and that for electrons is the insulator's conduction edge less the channel's. By our own rule, the glass's valence edge passes over one filled level for every 20 anions, which in oxides usually puts it 0.2 to 0.7 eV under the highest, and with nitrogen can put it further. Its conduction edge passes over up to as many empty levels that are spread over fewer than ten atoms.", "run_times": ["r²SCAN and HSE06 on the channel's crystal (4 atoms): 11 s on 16 vCPUs (Intel Xeon).", "melt, quench and vibrations of the glass with PET-MAD, 6 runs (120 atoms): 2,439 to 3,404 s each on 4 vCPUs (AMD EPYC).", "r²SCAN relaxation of the glass in the DFT code, 6 runs (120 atoms): 126 to 853 s each on 16 vCPUs (AMD EPYC, Intel Xeon).", "levels of the glass in the DFT code, once with HSE06 and twice with dielectric-dependent PBE0, 6 runs (120 atoms): 189 to 798 s each on 16 vCPUs (AMD EPYC, Intel Xeon).", "melt and quench of the insulator on the channel with PET-MAD, 10 runs (309 atoms): 869 to 2,439 s each on 16 vCPUs (AMD EPYC, Intel Xeon).", "r²SCAN relaxation of the stack in the DFT code, 10 runs (399 atoms): 353 to 809 s each on 16 vCPUs (AMD EPYC, Intel Xeon)."]}